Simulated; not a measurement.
{"formula": "YIrSbO", "space_group": "P4/nmm", "property": "Mössbauer parameters", "of": {"nucleus": "193Ir"}, "method": {"name": "r²SCAN", "program": "dft", "known_error": "These runs use's own PAW data, which differ from the ground state's."}, "notes": ["Spin–orbit coupling is left out, which can move the gradients at and beside Ir and Sb. In our tests it moved some heavy elements' by next to nothing, and Bi's in Bi₂Se₃ by over half."], "values": {"sites": {"Ir": {"isomer_shift_mm_per_s": -0.96, "quadrupole_splitting_mm_per_s": 1.89, "Vzz_1e21_V_per_m2": 12.2, "asymmetry": 0, "Vzz_axis": "along c"}}}, "structure": {"origin_choice": 2, "cell": {"a": 4.107, "c": 8.704}, "sites": [["Y", "2c", 0.25, 0.25, 0.3844], ["Ir", "2a", 0.75, 0.25, 0], ["Sb", "2c", 0.25, 0.25, 0.8181], ["O", "2b", 0.75, 0.25, 0.5]], "relaxed_in": "r²SCAN", "starting_structure": "a guess, made by putting other elements into a known structure and scaling its cell"}, "ground_state": {"method": "r²SCAN", "program": "dft", "energy_above_hull_meV_per_atom": 154, "magnetic_order": "none"}, "notes_on_the_results": {"notes": ["The parameters are for atoms at rest. Velocities are for the γ ray of 73 keV. The splitting has the sign of eQVzz, for the ground level's tabulated quadrupole moment Q of +751 mb (Stone, IAEA, INDC(NDS)-0833, 2021).", "By Löwdin's projections in the DFT code, Ir's d orbitals hold 8.20 electrons, and dxy + dx²−y² − (dxz + dyz)/2 − dz² is −0.10, with z along the axis of Vzz. These counts move charge from anions to cations, so they compare only between sites with like neighbours, and to about 0.03 electron. A positive imbalance makes Vzz more positive, but uneven p orbitals, which aren't counted, often outweigh it.", "The isomer shift is against Ir metal, from the density at the nucleus by a straight line that is fitted to the measured shifts of 7 sites. So few sites make the known error itself unsure, and five of them are complex ions, which we calculated in salts of our own choice."]}, "run_times": {"this_property": ["r²SCAN single point with electric field gradients (8 atoms, 2,700 k-points): 79 s on 4 vCPUs (Intel Xeon).", "r²SCAN single point with electric field gradients on a coarser k-mesh as a check (8 atoms, 1,210 k-points): 64 s on 4 vCPUs (Intel Xeon).", "r²SCAN single point (8 atoms, 576 k-points): 28 s on 4 vCPUs (Intel Xeon).", "Together these used 11 vCPU-minutes."]}}